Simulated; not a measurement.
{"formula": "MnCo2NiN", "space_group": "P4/mmm", "property": "optical response and colour of a metal", "method": {"name": "r²SCAN", "program": "dft", "known_error": "In our tests on 21 metals, its reflectance near 633 nm missed the measured one by 4 percentage points in the median, but by 19 to 28 in copper, TiN and AuAl₂, and in an earlier test by 38 in VN."}, "notes": ["The spectrum is that of independent particles, without local fields or spin–orbit coupling. The free electrons' damping isn't calculated, but taken as 0.1 eV. The transitions between bands are smeared by 0.1 eV, and their lifetimes, which would smooth peaks and dips, are left out.", "A reflectance is a flat surface's at normal incidence, and the colour is that of its mirror reflection in daylight. They and ε are means over polarisations. The film is free-standing and has that mean ε, and the sunlight is AM1.5G. The sphere is far smaller than the wavelength, and a value for a range is a mean over photon energy.", "These are the figures of the magnetic order that is given, and can change much with that order. The plasma energy and colour can be far off if the moments are false.", "The lowest plasmon is taken as the first energy at which ε₁ rises through zero with an ε₂ under 2, or under 5 if that zero is sharp. The strongest peak of energy loss can lie far higher. Over 8 eV ε₁ often grazes zero, so the plasmon can be many eV wide, and another zero could have counted. Its energy hasn't been tested against measurement.", "The remaining notes are on the crystal's structure and ground state.", "r²SCAN can give a metal moments that are too large, or that the real one lacks, and can choose the wrong order."], "structure": {"cell": {"a": 3.693, "c": 3.892}, "sites": [["Mn", "1a", 0, 0, 0], ["Co", "2e", 0, 0.5, 0.5], ["Ni", "1c", 0.5, 0.5, 0], ["N", "1b", 0, 0, 0.5]], "relaxed_in": "r²SCAN", "starting_structure": "a calculated one from the Alexandria database"}, "values": {"unscreened_plasma_energy_of_free_electrons_eV": 3.44, "least_unscreened_plasma_energy_over_polarisations_eV": 3.11, "polarisation_of_plasmon_and_onset": "along c", "lowest_plasmon_eV": 13.04, "interband_onset_eV": null, "reflectance_percent": {"450 nm": 50, "550 nm": 54, "633 nm": 52, "650 nm": 51}, "permittivity_at_633_nm": {"ε1": 6.4, "ε2": 22}, "interband_ε2": {"0.5 eV": 41, "0.75 eV": 41, "1 eV": 30, "1.25 eV": 23, "1.5 eV": 18, "2 eV": 22, "3 eV": 13, "5 eV": 7.9}, "colour_CIELAB": {"L*": 78, "a*": -1, "b*": 3, "C*": 3}, "sunlight_absorbed_by_an_opaque_piece_percent": 45, "daylight_through_a_10_nm_film_percent": 21, "width_of_hyperbolic_range_eV": 0.0, "absorption_of_a_small_sphere_in_water_um2_per_um3": {"400 to 700 nm": 15, "700 to 1350 nm": 5.5}, "mean_interband_ε2_from_800_to_2500_nm": 31}, "ground_state": {"method": "r²SCAN", "program": "dft", "energy_above_hull_meV_per_atom": 135, "magnetic_order": "ferromagnetic"}, "notes_on_the_results": {"notes": ["The free electrons' plasma energy is 3.44 eV (3.1 across c and 4.0 along c). The plasmon is given for light polarised along c, where the crystal conducts best. That polarisation's ε₁ first rises through zero at 1.92 eV, but with an ε₂ of 16 that is too damped to count as a plasmon. The lowest zero that is sharp, or has little loss, is the plasmon at 13.04 eV.", "Up to 8 eV, the mean ε₂ of the transitions between bands has local peaks of 23 at 2.1 eV and 6.5 at 6.6 eV. For light polarised along c, the ε₂ of the transitions between bands is already over 1 at 0.3 eV, the lowest energy that is looked at, so no onset is given. A clear window, in which it stays under 1 just above the plasmon, is looked for only where the plasmon lies under 5 eV.", "At 633 nm, depending on the polarisation, it reflects 52% across c and 50% along c, a contrast of 3 points by the unrounded values.", "The absorption of a small sphere of it in water has no strong, clear peak between 0.5 and 5 eV, but rises to 54 μm² per μm³ by 5 eV. The sphere's plasmon needs ε₁ near −3.5 and a small ε₂.", "From 0.48 eV to 1.92 eV, ε₁ is negative for one polarisation and positive for another, and that is the widest of several such stretches. But to count as hyperbolic it has to be larger in size than ε₂ in both, and no such range is 0.05 eV wide. Within that stretch it comes nearest at 1.48 eV, where ε is 10 + 18i across c and −9.4 + 20i along c."]}, "run_times": {"this_property": ["r²SCAN single point with independent-particle optics (5 atoms, 1,600 k-points, 800-point k-mesh for the optics, 80 bands, k·p interpolation between the k-points, spin-polarised): 1.7 min on 4 vCPUs (Intel Xeon)."]}}